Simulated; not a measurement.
{"formula": "Hf2PdSb3", "space_group": "P-4m2", "property": "dilute substitutional solute", "of": {"solute": "Te"}, "method": {"name": "r²SCAN supercell, relaxed in a fixed cell and corrected for its strain", "program": "dft", "known_error": "In pure non-magnetic metals, plain r²SCAN missed 22 measured heats of solution by 0.13 eV on average and up to 0.5, 32 changes of volume by 0.6 Å³ and up to 3.8, with transition metals' the worst, and 18 bindings with a vacancy by 0.07 eV and up to 0.2, and all three heats at saturation were 0.3 to 0.7 eV too high; no compound was checked."}, "notes": ["One atom of Te took the place of one of Pd or Sb or Hf in a supercell of 48 atoms that repeats every 11.1 Å, and the atoms were relaxed in the fixed cell. Each of four unlike sites was calculated.", "An element's sites are numbered in the order in which the structure lists them.", "The values leave out spin–orbit coupling."], "caution": "Some of these results are doubtful; see the notes after them.", "values": {"replaces": "Pd", "heat_of_solution_from_its_element_eV": -1.03, "chemical_potential_of_the_replaced_atom_for_that_heat_from_its_element_eV": -1.09, "heat_of_solution_at_saturation_eV": -0.07, "change_of_volume_Å3_per_solute_atom": 10.7}, "structure": {"cell": {"a": 3.934, "c": 8.568}, "sites": [["Hf", "2g", 0, 0.5, 0.2622], ["Pd", "1a", 0, 0, 0], ["Sb", "1b", 0.5, 0.5, 0], ["Sb", "2g", 0, 0.5, 0.6209]], "relaxed_in": "r²SCAN", "starting_structure": "a calculated one from the Materials Project"}, "ground_state": {"method": "r²SCAN", "program": "dft", "energy_above_hull_meV_per_atom": 91, "magnetic_order": "none"}, "notes_on_the_results": {"notes": ["Its heat of solution on Pd is −1.03 eV, counted from trigonal Te (space group P3_121), so dissolving it gives off heat. By these energies the host lies above a mixture of other phases, and so can't grow in equilibrium. The conditions that those would set stand in for its growth, with a chemical potential, counted from the element at 0 K, of −1.09 eV for Pd. The heat would be −0.88 eV on Sb2, −0.54 eV on Sb1 and 1.69 eV on Hf. At saturation the heat on Pd is −0.07 eV, with chemical potentials, counted from the elements at 0 K, of −0.96 eV for Te and −1.09 eV for Pd, in equilibrium with solid HfSb from the Materials Project, solid Hf₅Sb₉ from the Materials Project, solid Hf₃Pd₄Sb₄ from OQMD and solid HfTe₂ from the Materials Project. That heat depends on how stable solid Hf₃Pd₄Sb₄ really is, for which only a predicted structure was used. With little or no cost even then, it may dissolve far beyond the dilute limit, or form a compound that isn't listed. The host lies 91 meV per atom above its competing phases of other formulas, and is taken as level with them for the chemical potentials, which is a convention: setting them by the host and some of those phases could move a heat by many times that much.", "With the Te on Pd, relaxing moves the nearest atoms: 4 Sb by 0.17 Å outwards; 4 Hf by 0.02 Å inwards. The Te stays on the site, and as nearest neighbours has 4 Sb at 2.95 Å and 4 Hf at 2.97 Å. By the cell's stress and the host's bulk modulus, each atom of Te would swell the crystal by 10.7 Å³, or 48% of a mean atom's volume. For the fixed cell's strain, 0.02 eV has been taken off its energy there. This state has no moments, and no run started with one on the solute.", "On Sb2 the Te would change the volume by +0.6 Å³, and has 5 Hf at 2.97 to 3.04 Å and 4 Sb at 3.47 Å. On Sb1 it would change the volume by +0.5 Å³, and has 4 Pd at 2.80 Å and 4 Hf at 2.99 Å. On Hf it would change the volume by +14.3 Å³, ends 0.81 Å off the site, and has 1 Pd at 2.66 Å, 2 Sb at 2.84 Å and 1 Hf at 3.10 Å.", "No site between the atoms was calculated. Each cell was relaxed again after the Te had been pushed 0.3 Å off its place, so that no symmetry could hold it. That lowered the cell's energy by 0.27 eV for the lone Te on Hf, and the results above are for that form. A lower form may still have been missed. Zero-point motion and the entropy of vibrations are left out."]}, "run_times": {"this_property": ["Choice of a supercell: 2 s on 16 vCPUs (AMD EPYC).", "r²SCAN single point, 3 runs (6 atoms, 1,024 k-points): 17 to 20 s each on 4 vCPUs (AMD EPYC), summing to 55 s.", "r²SCAN single point, 10 runs (48 atoms): from 31 s (16 k-points, spin-polarised) to 4.0 min (128 k-points) on 16 vCPUs, summing to 20 min.", "r²SCAN relaxation in a fixed cell, 13 runs (48 atoms, 16 k-points): from 23 s (5 steps) to 3.5 min (9 steps) on 16 vCPUs, summing to 17 min.", "Together these used 10 vCPU-hours.", "Its runs, timed or not, include those on the perfect crystal, but not any shared ones behind its elements' energies and its competing phases."]}}